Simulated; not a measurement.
{"property": "binding of a point defect to a dislocation", "host": "GaSb", "host_structure": "zinc-blende", "dislocation": "90° Shockley partial", "burgers_vector": "1/6⟨112⟩, 2.50 Å long", "line": "⟨110⟩", "glide_plane": "{111}", "core": "Ga core", "form": "glide set, with the double-period reconstruction", "defect": "interstitial O", "series": ["Interstitials at the 90° Shockley partial (Ga core; double period) in GaSb, by defect", "Interstitial O at the dislocations of GaSb, by dislocation"], "definition": "The defect's energy in the perfect crystal less that at its best place found at the core, each over the same cell without it, so that a positive value means attraction. The defect is defined by the atoms added and removed, and may take any shape. The main value has the Fermi level at the middle of each method's own gap, and on each side the charge that HSE06 makes stable there, among those found. The cores' own bands keep their filling.", "cell": "A periodic cell of 576 atoms, 17.3 Å long along the line, has two straight dislocations of opposite sign, joined by a ribbon of intrinsic stacking fault. Each lies 21 Å from the nearest other, and the cell was strained to cancel its mean stress, except along the line. The two cores are chemically unlike, and can carry opposite charges, which shifts each one's electrostatic potential. One dislocation takes the defect.", "method": "Plane-wave PAW DFT in our DFT code, at 0 K, with no vibrations or spin–orbit coupling. Every run has a cutoff of 330 eV (the middle of its fade, and below the program's default for many elements), with our DFT code's larger frozen core for Sb, and Gaussian smearing of 0.01 eV. r²SCAN relaxed the structures, at its own lattice. The values in HSE06 and a dielectric-dependent r²SCAN hybrid (6.4% exact exchange, which is 1/ε∞ in r²SCAN) are single points on those. Each supercell's energy follows our DFT code's search for lower electronic states, magnetic ones included. The reference is a perfect supercell of 576 atoms with the same length along the line. Forces are under 0.02 eV/Å, at the k-point (¼, ¼, ¼). Charged cells have Kumagai and Oba's correction, with r²SCAN's static permittivity (a mean of 16.8), and the two cells are aligned by the potential at the atoms farthest from the cores. A charge counts only where our own test finds its carriers bound to the defect, and not spread through the cell or along a core. A carrier that only a hybrid's own relaxation would trap is missed.", "search": "At the core the learned potential PET-MAD made 96 relaxations, from unlike hollows and other places and from random leaps. At each charge of the main search another learned potential relaxed 76 starts. In 88 more in all, the interstitial had changed places with a near atom. DFT relaxed 13 structures: the lowest of those, and at other charges its own lowest and some with a bond opened. The perfect crystal was searched likewise, with 5 in DFT.", "known_errors": "This kind of calculation missed its small check against measurements. In Si, r²SCAN binds neutral O 44% and neutral B 90% more strongly than measured, and neutral Au 53% more weakly, though measurements average over sites. A weaker check of sites, mostly against images of nitride alloys, passed with 9 of 10: in eight cases in GaN, AlN and diamond (four from one experiment) r²SCAN puts the solute on the observed side of the core, as its size alone would, and in GaN it picks the dislocation that gathers more Al, but not the one that gathers more Mg. Binding energies in other hosts, and the charge levels, are unchecked. In 15 repeats, a cell with 1.8 times the atoms changed r²SCAN's binding by 0.025 eV (3%) on average, and by up to 0.08 eV (20%) for a charged dopant in GaAs. In 5, a longer line changed it by 0.016 eV (1%) on average. In 29 random cases, two searches from different seeds, one twice as wide and neither with exchanges of atoms, gave main values within 0.05 eV in 25. For a vacancy and an interstitial in SiC they differed by 0.6 and 0.7 eV (19 and 66%). In 6 cases the energy at some charge differed by over 0.1 eV, so the other charges and the levels are less sure. On 67 bindings in 14 semiconductors, r²SCAN in VASP differed by 0.024 eV (2%) on average, and at most by 0.18 eV (43%), for Cu in InP. That leaves out five in which VASP ended in another spin state, and those in which it gave no value. In 58 tests of r²SCAN, PBEsol and RPBE on small cells, these settings gave forces within 0.5% of those at 600 eV with the default cores.", "doubts": ["Some of these results are doubtful; see the notes after them."], "charge": {"at_the_core": 0, "in_the_perfect_crystal": 0}, "binding_energy_eV": {"r²SCAN": 1.06, "HSE06": 1.08, "dielectric-dependent r²SCAN hybrid": 1.09}, "by_charge": {"+2": {"r²SCAN at the core": "2 Ga + 1 Sb at 1.90–2.14 Å, 0.0 μB", "r²SCAN in the perfect crystal": "not calculated"}, "+1": {"r²SCAN at the core": "leaves holes in a band", "r²SCAN in the perfect crystal": "not calculated"}, "0": {"r²SCAN at the core": "2 Ga at 1.78–1.81 Å, 0.0 μB", "r²SCAN in the perfect crystal": "1 Ga + 1 Sb at 1.81–1.93 Å, 0.0 μB", "binding_eV": {"r²SCAN": 1.06, "HSE06": 1.08}}, "−2": {"r²SCAN at the core": "changes the other dislocation's bonds, probably by passing carriers to it", "r²SCAN in the perfect crystal": "3 Ga at 1.96 Å, 0.0 μB, and metastable, as freeing carriers to a band gains 0.57 eV"}}, "charge_levels": {"about": "Transitions between the charges that count, in eV above the perfect crystal's valence edge, so with no shallow, hydrogen-like ones. HSE06 has only the charges that r²SCAN makes stable, or nearly so, in or near its gap, at the core or in the crystal. The core's are given only within the window in which the clean core stays neutral, as judged by the clean array's bands and by opening a bond to trap two carriers.", "r²SCAN": {"crystal's_gap": 0.42, "in_the_perfect_crystal": "none found", "window": [0.07, 0.37], "at_the_core": "none found", "binding_eV_with_the_Fermi_level_at_the_window's_ends": [1.06, 1.06]}, "HSE06": {"crystal's_gap": 0.78, "in_the_perfect_crystal": "none found", "window": [0.1, 0.68], "at_the_core": {"+2/0": 0.22}, "binding_eV_with_the_Fermi_level_at_the_window's_ends": [1.31, 1.08]}}, "by_place": {"about": "r²SCAN's binding at each unlike place that it relaxed, with the charge 0 there and in the perfect crystal.", "columns": ["x from the core's middle (Å)", "y", "the clean site's volume (% over the crystal's)", "nearest atoms", "binding (eV)"], "rows": [[1.8, -0.1, -0.5, "2 Ga at 1.78–1.81 Å", 1.06], [-1.8, -0.2, -0.6, "2 Ga at 1.78–1.81 Å", 1.04], [-1.4, -3.1, 4.6, "1 Ga + 1 Sb at 1.83–1.94 Å", 0.66], [0.3, -0.8, 2.9, "1 Ga + 1 Sb at 1.84–1.95 Å", 0.63]]}, "structures_in_r²SCAN": {"about": "Of the main states. Atoms are given in Å from the guest, with z along the line, and at the core y normal to {111}. The crystal's nearest neighbours are 2.66 Å apart. An interstitial's clean site is the six nearest atoms of the clean cell. A Löwdin charge depends on its basis, and suits only a comparison of the two places.", "clean_core": {"period_ang": 8.67, "in_8.67_ang_of_line": {"rings_of_3_4_5_or_7_atoms": {"5": 4, "7": 8}, "atoms_without_their_four_usual_neighbours": {"Ga bonded to 1 Ga and 3 Sb": 4}}, "shortest_and_longest_bonds_ang": {"Ga–Sb": [2.61, 2.79], "Ga–Ga": [2.49, 2.5]}, "least_and_greatest_bond_angle_deg": [91, 135]}, "at_the_core": {"ang_from_the_core's_middle": 1.8, "side": "level with its middle", "clean_site's_Voronoi_volume_percent_over_the_crystal's": -0.5, "nearest_atoms": "2 Ga at 1.78–1.81 Å", "host_atoms_that_moved_over_0.3_bonds": 0, "Lowdin_charge_e": -0.76, "moment_added_to_the_cell_muB": 0.0, "atoms": ["O 0.00 0.00 0.00", "Ga 1.71 0.45 -0.23", "Ga -1.38 0.40 1.10", "Sb -2.78 -0.64 -0.86", "Sb 2.81 -0.65 1.87", "Sb 1.87 3.06 -0.43", "Sb 2.62 -0.60 -2.49", "Sb -1.02 -0.61 3.58", "Ga -1.97 -3.18 -0.52", "Sb -1.82 2.99 1.65", "Ga 1.48 0.23 3.96", "Ga -2.61 0.44 -3.35", "Ga 2.19 -3.25 1.73", "Ga 0.62 3.90 1.73", "Sb -0.45 -4.04 1.60", "Sb -1.86 2.93 -2.69", "Ga 0.63 3.79 -2.64", "Ga 2.19 -3.24 -2.55"]}, "in_the_perfect_crystal": {"nearest_atoms": "1 Ga + 1 Sb at 1.81–1.93 Å", "host_atoms_that_moved_over_0.3_bonds": 0, "Lowdin_charge_e": -0.79, "moment_added_to_the_cell_muB": 0.0, "relaxation_volume_from_the_cell's_pressure_ang3": 14.4, "atoms": ["O 0.00 0.00 0.00", "Ga -0.87 -0.02 -1.58", "Sb 0.79 -1.21 1.28", "Sb -0.79 2.60 -1.47", "Ga -0.69 -0.23 3.22", "Ga 3.21 -0.23 0.97", "Sb -3.27 -1.09 -1.36", "Sb 0.55 -1.09 -3.52", "Sb -0.69 2.42 2.98", "Ga -1.95 3.32 0.80", "Ga 0.54 -3.81 0.84", "Sb 3.02 2.42 0.84", "Ga 1.76 3.32 -1.33", "Sb -3.19 -1.09 3.02", "Ga -4.44 -0.19 0.84", "Ga 3.05 -0.19 -3.46", "Sb 4.31 -1.09 -1.29"]}}, "notes_on_the_results": {"doubts": ["Our DFT code warned of gap_may_close in HSE06 and the dielectric-dependent r²SCAN hybrid."]}, "run_times": ["r²SCAN relaxation of the host alone in the dipole's cell, with a search for lower electronic states, in our DFT code (576 atoms): 64 s on one H100.", "a search of a defect's sites and shapes, with the learned potential PET-MAD, 2 runs (576 atoms): 301 to 349 s each on 16 vCPUs (Intel Xeon).", "r²SCAN relaxation of the defect in the dipole's cell, with a search for lower electronic states, in our DFT code, 13 runs (577 atoms): 64 to 282 s each on one H100.", "relaxations with a learned potential, and not DFT, 10 runs (577 atoms): 8 to 22 s each on one shared H100.", "HSE06 single point of the defect in the dipole's cell, with a search for lower electronic states, in our DFT code, 2 runs (577 atoms): 162 to 165 s each on one H100.", "HSE06 single point of the host alone in the dipole's cell, with a search for lower electronic states, in our DFT code (576 atoms): 132 s on one H100.", "r²SCAN relaxation of carriers that the clean core traps, in the dipole's cell, with a search for lower electronic states, in our DFT code, 2 runs (576 atoms): 65 to 146 s each on one H100.", "HSE06 single point of carriers that the clean core traps, in the dipole's cell, with a search for lower electronic states, in our DFT code (576 atoms): 147 s on one H100.", "dielectric-dependent r²SCAN hybrid single point of the defect in the dipole's cell, with a search for lower electronic states, in our DFT code (577 atoms): 182 s on one H100.", "dielectric-dependent r²SCAN hybrid single point of the host alone in the dipole's cell, with a search for lower electronic states, in our DFT code (576 atoms): 180 s on one H100.", "r²SCAN relaxation of the host alone in the perfect supercell, with a search for lower electronic states, in our DFT code (576 atoms): 57 s on one H100.", "r²SCAN relaxation of the defect in the perfect supercell, with a search for lower electronic states, in our DFT code, 5 runs (577 atoms): 60 to 82 s each on one H100.", "HSE06 single point of the defect in the perfect supercell, with a search for lower electronic states, in our DFT code, 2 runs (577 atoms): 162 to 163 s each on one H100.", "HSE06 single point of the host alone in the perfect supercell, with a search for lower electronic states, in our DFT code (576 atoms): 136 s on one H100.", "dielectric-dependent r²SCAN hybrid single point of the defect in the perfect supercell, with a search for lower electronic states, in our DFT code (577 atoms): 182 s on one H100.", "dielectric-dependent r²SCAN hybrid single point of the host alone in the perfect supercell, with a search for lower electronic states, in our DFT code (576 atoms): 161 s on one H100."]}